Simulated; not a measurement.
{"formula": "Mn5Ge", "space_group": "Cmmm", "property": "plasma frequency and Fermi velocity", "method": {"name": "r²SCAN", "program": "The DFT code and BoltzTraP2 26.3.1", "known_error": "In our tests on 28 metals, its plasma frequencies missed the measured ones by 13% in the median and were mostly too high, most of all in the magnets Fe and FeSn, at 1.7 and 2.6 times the measured."}, "notes": ["BoltzTraP2 interpolated the bands from 375 irreducible k-points. The sums over the Fermi surface are at 300 K, without spin–orbit coupling. The plasma frequency is Drude's, unscreened. All electrons are taken to have one mean free path λ, which isn't calculated. Correlations that make electrons heavier are left out.", "These are the figures of the magnetic order that is given, and can change much with that order.", "The remaining notes are on the crystal's structure and ground state.", "r²SCAN can give a metal moments that are too large, or that the real one lacks, and can choose the wrong order.", "r²SCAN's large moments on Mn made several metals' volumes over 5% too large in our tests."], "caution": "The crystal's structure or ground state is in some doubt; see the notes after the results.", "structure": {"cell": {"a": 3.9, "b": 11.036, "c": 3.883}, "sites": [["Mn", "2a", 0, 0, 0], ["Mn", "4i", 0, 0.3343, 0], ["Mn", "4j", 0, 0.1675, 0.5], ["Ge", "2c", 0.5, 0, 0.5]], "relaxed_in": "r²SCAN", "starting_structure": "a calculated one from the Alexandria database"}, "values": {"plasma_frequency_eV": 3.65, "rms_fermi_velocity_1e5_m_per_s": 3.25, "resistivity_times_mean_free_path_1e-16_ohm_m2": 13.8, "lowest_plasma_frequency_eV": 3.2, "highest_plasma_frequency_eV": 3.95, "resistivity_times_mean_free_path_along_best_axis_1e-16_ohm_m2": 11.9, "resistivity_times_mean_free_path_along_worst_axis_1e-16_ohm_m2": 17.8, "spin_polarisation_of_current_percent": -1}, "ground_state": {"method": "r²SCAN", "program": "dft", "energy_above_hull_meV_per_atom": 23, "magnetic_order": "ferrimagnetic", "kind_of_order_is_decided_in_this_method": false}, "notes_on_the_results": {"notes": ["The plasma frequency is 3.95 eV along a, 3.76 along c and 3.20 along b, with a root mean square of 3.65.", "The resistivity times λ is 11.9 × 10⁻¹⁶ Ω m² along a, 13.1 along c and 17.8 along b, with a harmonic mean of 13.8.", "The mean plasma frequency is 2.57 eV for the majority spin and 2.59 eV for the minority spin, which add in squares. In these sums the two spins have 0.35 and 0.32 states per eV and atom, with root-mean-square velocities of 3.15 and 3.37 × 10⁵ m/s. With one relaxation time, the current's spin polarisation is 1%, in favour of the minority spin.", "The remaining notes are on the crystal's structure and ground state.", "The magnetic order is undecided, since the runs disagree on how the lowest states rank.", "In its magnetic order, a distortion shifts atoms by up to 0.08 Å, which is averaged out in the structure that is given."]}, "run_times": {"this_property": ["r²SCAN single point with band energies, 3 runs (6 atoms, 972 k-points, spin-polarised): from 19 s (bands at 156 k-points) to 24 s (bands at 375 k-points) on 16 vCPUs (AMD EPYC), summing to 62 s.", "BoltzTraP2, band interpolation and Boltzmann transport, 2 runs (6 atoms, 10 bands): 7 s (156 irreducible k-points) and 8 s (375 irreducible k-points) on 4 vCPUs (AMD EPYC).", "Together these used 18 vCPU-minutes."]}}